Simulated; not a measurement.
{"formula": "Y6PtI10", "space_group": "P-1", "property": "refractive index and optical absorption", "method": {"name": "r²SCAN+rVV10 by independent particles, moved to HSE06's gap, without excitons, local fields, phonons or spin–orbit coupling", "program": "dft", "known_error": "In our tests on 54 crystals with direct gaps over 1.2 eV, it missed the refractive index measured below the gap by 3% on average, while Abbe numbers were about a quarter too high, and absorption near the edge was often only half the measured."}, "notes": ["If p, d or f levels of Pt and I form a band edge, spin–orbit coupling mixes them, which can brighten a weak or forbidden transition, though not one that parity forbids.", "The onsets share the error of HSE06's gap. In our tests on nine compounds of Pd, Pt or Ir without moments, none an oxide, fluoride or chloride, HSE06 missed the measured gap by 0.3 eV on average, either way.", "Coordinates of k are in the reciprocal axes of the conventional cell."], "caution": "Some of these results are doubtful; see the notes after them.", "structure": {"cell": {"a": 7.602, "b": 9.576, "c": 9.594, "alpha": 107.6, "beta": 97.14, "gamma": 105.14}, "sites": [["Y", "2i", 0.0272, 0.7082, 0.9114], ["Y", "2i", 0.1152, 0.039, 0.7539], ["Y", "2i", 0.3566, 0.1293, 0.169], ["Pt", "1a", 0, 0, 0], ["I", "2i", 0.0881, 0.3733, 0.8149], ["I", "2i", 0.2117, 0.732, 0.6416], ["I", "2i", 0.2698, 0.0903, 0.4679], ["I", "2i", 0.3657, 0.4629, 0.2773], ["I", "2i", 0.4512, 0.8119, 0.0941]], "relaxed_in": "r²SCAN+rVV10", "starting_structure": "a calculated one from the Materials Project"}, "values": {"refractive_index_at_long_wavelengths": 2.65, "electronic_permittivity": 7.04, "refractive_index_at_589_nm": 2.21, "refractive_index_at_589_nm_by_polarisation": {"at 14° from c": 2.09, "at 20° from a": 2.22, "nearly perpendicular to the ac plane": 2.3}, "birefringence_at_long_wavelengths": 0.131, "birefringence_at_589_nm": 0.209, "abbe_number": null, "onset_of_direct_absorption_at_1_per_μm_eV": 1.23, "onset_above_band_gap_eV": 0.14, "onset_of_direct_absorption_at_10_per_μm_eV": 1.44, "direct_absorption_at_589_nm_per_μm": 12, "efficiency_of_an_ideal_solar_cell_0.5_μm_thick_by_direct_absorption_percent": 28.1}, "ground_state": {"method": "r²SCAN+rVV10", "program": "dft", "energy_above_hull_meV_per_atom": 0, "magnetic_order": "none"}, "notes_on_the_results": {"notes": ["Every transition is moved up by 0.34 eV, which makes the least direct gap 1.22 eV, as in HSE06. The band gap in HSE06 is 1.09 eV, and without phonons nothing is absorbed between the two.", "The transition across r²SCAN+rVV10's least direct gap, at a point near k = (0.36, 0, −0.41), is weak: its Kane energy 2|p|²/m is 0.11 eV, as a mean over polarisations. No transition at that point up to 3.0 eV higher has a mean Kane energy of 1 eV.", "The polarisations' onsets lie close together: their spread, from where one reaches 1 per μm to where all do, is 0.05 eV.", "Up to 8 eV, the mean ε₂, smoothed by 0.1 eV, has peaks of 5.5 at 1.6 eV, 3.1 at 2.5 eV, 3.9 at 3.8 eV and 7.6 at 6.2 eV.", "Light of 589 nm lies above the direct gap, so the index there is the real part of a complex one, which we haven't tested and which can change fast with the wavelength. The mean index doesn't rise from 656 nm to 486, where it is 2.30 and 2.29, so it has no Abbe number.", "Sunlight (AM1.5G) offers 44.4 mA/cm² above the band gap of 1.09 eV, of which a film 500 nm thick on a mirror, with no reflection at its front, absorbs 38.5 by direct transitions. With only the radiative loss of a perfect absorber with that gap, a film's efficiency would be 28.1%.", "Spin–orbit coupling, which is left out, narrows the least direct gap by 0.09 eV, and may move the onsets by as much.", "The remaining notes are on the crystal's structure and ground state.", "In our tests on compounds of Rh, Ir, Pd, Pt or Au with oxygen or a halogen, so narrow a gap in r²SCAN+rVV10 was typically 45 to 65% narrower than HSE06's, which may itself be too wide."]}, "run_times": {"this_property": ["HSE06 single point with band energies (17 atoms, 18 k-points, bands at 9 k-points): 51 s on 32 vCPUs (AMD EPYC).", "HSE06 single point (17 atoms, 18 k-points): 2.2 min on 32 vCPUs (AMD EPYC).", "r²SCAN+rVV10 single point with independent-particle optics (17 atoms, 60 k-points, 268 bands, k·p interpolation between the k-points): 81 s on 16 vCPUs (AMD EPYC).", "r²SCAN+rVV10 single point with independent-particle optics (17 atoms, 60 k-points, 1 k-point for the optics, 65 empty bands): 41 s on 16 vCPUs (AMD EPYC).", "Together these used 2.2 vCPU-hours."]}}